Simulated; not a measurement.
{"formula": "AlSiO3(OH)", "space_group": "P2_1/c", "property": "orbital make-up of the electronic states", "method": {"name": "r²SCAN, with Löwdin's projections of the states", "program": "our DFT code", "known_error": "In our tests on 61 crystals, our DFT code and VASP agreed within 0.05 eV on a centre and 1 point on a share nine times in ten, but another choice of orbitals often changes a share by 10 to 60% of itself, and typically moves a centre by 0.1 eV, or by 0.3 for an early metal's d and 0.7 for a metal's p."}, "notes": ["Our DFT code projects the states on free atoms' orbitals, made orthogonal by Löwdin's method, and our own script averages over energy, so counts and shares are approximate.", "A shell's centre is the mean energy of the middle 80% of its filled states, over all its element's atoms, and its marks are the means around their 10% and 90% points. Its count includes its share of the bonds, so a formally empty shell has one too.", "What a shell has below the lowest energy that is counted, as in the 2s bands of N, O and F, is left out, so its count can be short.", "Energies are from the valence-band top, and states are counted down to −12 eV. A shell may have gaps between its marks, so its centre is a mean and needn't be a level. Weight in a distant band can pull a mark far out, and the centre too.", "The shares of the highest filled and the lowest empty state are means over any states that are degenerate with them. Those within 0.3 eV can differ, since a flatter band nearby can outweigh that state.", "The remaining notes are on the crystal's structure and ground state.", "The measured crystal that matches it was made under high pressure, and may be only metastable at normal pressure.", "The gap in r²SCAN is typically 20 to 30% too narrow, by our tests."], "caution": "Some of these results are doubtful; see the notes after them.", "structure": {"cell": {"a": 7.002, "b": 4.373, "c": 9.185, "beta": 129.99}, "sites": [["Al", "4e", 0.1397, 0.029, 0.4353], ["H", "4e", 0.1373, 0.5359, 0.6878], ["Si", "4e", 0.4076, 0.0265, 0.8199], ["O", "4e", 0.1307, 0.7037, 0.7592], ["O", "4e", 0.1376, 0.1945, 0.6243], ["O", "4e", 0.3734, 0.1886, 0.9796], ["O", "4e", 0.3938, 0.7007, 0.1535]], "relaxed_in": "r²SCAN", "starting_structure": "a measured one from the Crystallography Open Database"}, "values": {"filled_shells": {"Al 3p": {"electrons_per_atom": 0.7, "centre_eV": -4.33, "lower_mark_eV": -6.9, "upper_mark_eV": -2.0}, "H 1s": {"electrons_per_atom": 0.4, "centre_eV": -6.28, "lower_mark_eV": -7.4, "upper_mark_eV": -3.8}, "Si 3p": {"electrons_per_atom": 0.9, "centre_eV": -5.12, "lower_mark_eV": -7.1, "upper_mark_eV": -2.7}, "O 2p": {"electrons_per_atom": 5.1, "centre_eV": -3.27, "lower_mark_eV": -6.9, "upper_mark_eV": -0.8}}, "shares_within_0.3_eV_of_the_valence_band_top_percent": {"O 2p": 98, "the rest": 1}, "shares_within_0.3_eV_of_the_conduction_band_bottom_percent": {"H 1s": 8, "O 2p": 3, "Al 3p": 2, "Si 3p": 2, "the rest": 84}, "shares_of_the_highest_filled_state_percent": {"O 2p": 99, "the rest": 1}, "shares_of_the_lowest_empty_state_percent": {"H 1s": 9, "O 2p": 1, "Si 3p": 1, "the rest": 88}}, "ground_state": {"method": "r²SCAN", "program": "our DFT code", "energy_above_hull_meV_per_atom": 63, "magnetic_order": "none"}, "notes_on_the_results": {"notes": ["The rest of the states lies in shells that aren't named, such as most elements' outer s, or in no orbital, as between the atoms. At the conduction-band bottom it is so large that the named shells are a poor description."]}, "run_times": {"this_property": ["Our DFT code, r²SCAN single point with density of states (28 atoms, 96 k-points, 832-point k-mesh for the density of states): 29 s on 16 vCPUs (AMD EPYC)."]}}